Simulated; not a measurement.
{"formula": "LaS2", "space_group": "Pnma", "property": "lattice thermal conductivity", "of": {"temperature_K": 600}, "method": {"name": "the phonons' Boltzmann equation with three-phonon, four-phonon and isotope scattering, and wave-like tunnelling between branches, on forces from r²SCAN", "program": "The DFT code, phono3py 4.13 and FourPhonon 1.3, with our own scripts for the force constants", "known_error": "In our test of r²SCAN near 300 K on 44 crystals that are bonded in three dimensions, it lay typically 13% above single crystals' measured values and 50% above polycrystals', and one in ten was off by a factor of 2."}, "notes": ["The conductivity is a mean over directions, for the perfect lattice as it is at 0 K, whether or not that survives to this temperature.", "The force constants were fitted to the forces in 58 randomly displaced supercells, with Born charges found by perturbation theory with r²SCAN.", "The strongest bonds set the cubic forces' share, which says little of a loosely held atom.", "The carriers' medians are weighted by the heat that each mode carries, and that of the free path needn't be the product of the other two. These medians follow whichever modes still carry the heat, so more scattering can raise them.", "Branches are counted from the lowest at each wavevector.", "The phonons' mesh has 273 wavevectors, and a listed mode's share of the heat is that of all its equivalent wavevectors together. The modes nearest Γ also stand for the longer waves that the mesh misses, so their shares, and those of the lowest frequencies, depend on the mesh.", "Tunnelling between branches is in the conductivity, and is left out of the shares of the heat and of the medians.", "An element's sites are numbered in the order in which the structure lists them.", "Wavevectors q are in the reciprocal axes of the conventional cell."], "structure": {"cell": {"a": 8.185, "b": 16.42, "c": 4.165}, "sites": [["La", "8d", 0.1301, 0.1116, 0.2161], ["S", "4c", 0.0995, 0.25, 0.6591], ["S", "4c", 0.3939, 0.25, 0.1432], ["S", "8d", 0.1255, 0.5672, 0.2378]], "relaxed_in": "r²SCAN", "starting_structure": "a calculated one from the Materials Project"}, "values": {"conductivity_W_per_m_K": 1.5, "conductivity_by_axis_W_per_m_K": {"a": 1.6, "b": 1.4, "c": 1.5}, "isotopically_pure_conductivity_W_per_m_K": 1.5, "conductivity_in_100_nm_grains_W_per_m_K": 1.3, "conductivity_by_axis_within_one_100_nm_grain_W_per_m_K": {"a": 1.3, "b": 1.1, "c": 1.3}, "frequency_below_which_heat_is_carried_in_100_nm_grains_cm-1": {"50%": 60, "90%": 141}, "percent_of_heat_by_the_lowest_three_branches_in_100_nm_grains": 43, "lattice_thermal_diffusivity_mm2_per_s": 0.86, "isochoric_heat_capacity_MJ_per_m3_K": 1.74, "heat_carriers": {"median_free_path_nm": 11, "median_speed_km_per_s": 2.6, "median_lifetime_ps": 4.2, "percent_of_heat_capacity_that_carries_half_the_heat": 0.97}, "frequency_below_which_heat_is_carried_cm-1": {"50%": 51, "90%": 132}, "percent_of_heat_by_frequency_cm-1": {"0 to 40": 35, "40 to 60": 23, "60 to 80": 14, "80 to 100": 9, "100 to 120": 6, "120 to 140": 5, "140 to 160": 2, "160 to 180": 1, "180 to 200": 1, "over 200": 5}, "percent_of_heat_by_branch": {"1": 16, "2": 19, "3": 12, "4": 6, "5": 14, "6": 2, "7 to 72": 30}, "modes_that_carry_the_most_heat": [{"branch": 5, "at": "q = (0, 1/3, 0)", "equivalent_wavevectors": 2, "frequency_cm-1": 37, "speed_km_per_s": 5.3, "lifetime_ps": 17, "percent_of_heat": 4.6}, {"branch": 3, "at": "q = (1/7, 0, 0)", "equivalent_wavevectors": 2, "frequency_cm-1": 31, "speed_km_per_s": 5.1, "lifetime_ps": 18, "percent_of_heat": 3.4}, {"branch": 5, "at": "q = (1/7, 1/3, 0)", "equivalent_wavevectors": 4, "frequency_cm-1": 45, "speed_km_per_s": 4.8, "lifetime_ps": 8.0, "percent_of_heat": 2.7}, {"branch": 3, "at": "q = (0, 0, 1/13)", "equivalent_wavevectors": 2, "frequency_cm-1": 30, "speed_km_per_s": 4.8, "lifetime_ps": 14, "percent_of_heat": 2.5}, {"branch": 2, "at": "q = (1/7, 0, 1/13)", "equivalent_wavevectors": 4, "frequency_cm-1": 25, "speed_km_per_s": 2.9, "lifetime_ps": 22, "percent_of_heat": 2.5}, {"branch": 5, "at": "q = (0, 1/3, 1/13)", "equivalent_wavevectors": 4, "frequency_cm-1": 45, "speed_km_per_s": 4.8, "lifetime_ps": 7.2, "percent_of_heat": 2.3}, {"branch": 2, "at": "q = (1/7, 1/3, 0)", "equivalent_wavevectors": 4, "frequency_cm-1": 28, "speed_km_per_s": 3.0, "lifetime_ps": 16, "percent_of_heat": 2.2}, {"branch": 5, "at": "q = (1/7, 1/3, 1/13)", "equivalent_wavevectors": 8, "frequency_cm-1": 53, "speed_km_per_s": 4.5, "lifetime_ps": 4.2, "percent_of_heat": 2.1}], "heat_capacity_weighted_anharmonic_linewidth_percent_of_frequency": 3.8, "cubic_forces_at_classical_thermal_displacements_percent_of_harmonic": 25, "four_phonon_percent_of_heat_carrying_phonons_scattering": 8, "tunnelling_percent_of_conductivity": 16}, "ground_state": {"method": "r²SCAN", "program": "dft", "energy_above_hull_meV_per_atom": 0, "magnetic_order": "none"}, "notes_on_the_results": {"notes": ["The conductivity would be 8% higher without four-phonon scattering, and unchanged in the relaxation-time approximation.", "Our own correction for the longest sound waves, which phono3py's mesh samples poorly, gives 12% of the conductivity.", "The grains' walls are taken to scatter every phonon. The conductivity in grains includes 0.25 W/(m K) of tunnelling, which was calculated again with the walls' scattering added to the modes' widths. The values by axis within one grain include tunnelling.", "Tunnelling isn't calculated again for the mean values without four-phonon scattering and with one isotope of each element, but is held at 0.25 W/(m K).", "By the fitted force constants, the lowest optical mode at Γ is 46 cm⁻¹, moving the atoms mostly along c, with 83% of its kinetic energy on La and 17% on S (16% on S3); and the lowest mode of the waves that double the cell, at q = (0, 1/2, 0), is 26 cm⁻¹, moving the atoms mostly along c, with 71% of its kinetic energy on La and 29% on S (15% on S3). Under 40 cm⁻¹ the fit can be off by tens of cm⁻¹, and can hide a weak instability. A mode can be low because its atoms are heavy, so these shares needn't show which atom is held most loosely.", "A separate calculation of its harmonic spectrum, by frozen waves, found no imaginary mode at its own wavevectors.", "The remaining notes are on the crystal's structure and ground state.", "The crystal's relaxation began in space group Pna2_1 with 24 atoms in the primitive cell, and ended within 0.03 Å of the higher symmetry of space group Pnma.", "At its size, the gap in r²SCAN is typically 20 to 40% too narrow, by our tests, and can be under half the real one."]}, "run_times": {"this_property": ["Drawing of randomly displaced supercells: 2 s on 4 vCPUs (AMD EPYC).", "r²SCAN single point, 62 runs: from 12 s (72 atoms, 4 k-points) to 68 s (120 atoms, 2×2×2 k-mesh) on 16 vCPUs (AMD EPYC), summing to 26 min.", "r²SCAN DFPT permittivity and Born charges with their ground state (24 atoms, 40 k-points, further k-points of its own for the field's response): 85 s on 16 vCPUs (AMD EPYC).", "phono3py and FourPhonon, phonon Boltzmann transport with three-phonon scattering and randomly sampled four-phonon processes, after a fit of force constants to given forces (24 atoms, 273 three-phonon q-points): 5.3 min on 16 vCPUs (AMD EPYC).", "Together these used 8.6 vCPU-hours."]}}